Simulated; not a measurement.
{"material": "amorphous Si₀.₈Zr₀.₂O₂ on 4H-SiC", "family": "amorphous insulators on GaN and silicon carbide", "design": {"channel": "4H-SiC", "host": "Si", "guest": "Zr", "share": 0.2, "nitrogen": 0}, "what": "one periodic stack of amorphous Si₀.₈Zr₀.₂O₂ and 4H-SiC(0001), with two interfaces", "formula": "Zr7C120H24O82Si148", "method": "Quenched from the melt with the learned potential PET-MAD, and partly relaxed in r²SCAN with the channel's inner planes held. The barriers use this stack's line-up, HSE06 edges for the channel, and dielectric-dependent PBE0 edges for the vibrating glass. The channel is two mirrored halves, whose backs are capped with hydrogen and face each other across a gap.", "check_against_measurements": {"summary": "Barriers for holes were compared with 18 photoemission values from three groups, mostly of simple oxides on GaN. A change of insulator within one group's values was 0.63 eV off, against 1.03 eV for predicting no change, but among the metal oxides alone it was hardly better than predicting no change. Barriers for electrons failed the same check (1.6 eV off, no better than no change), and oxynitrides, the interface's own dipole and the other properties are unchecked.", "properties": {"barrier for holes": {"bar": "missed, with an error in a change of 0.63 eV, where 0.5 was allowed and predicting no change gives 1.03", "least_change_taken_as_resolved": "0.65 eV"}}, "failed": {"barrier for electrons": "an error in a change of 1.63 eV, against a bar of 0.50 and 1.60 for predicting no change"}}, "known_limit": "Against 12 measured cases on GaN and SiC, ten of this method's conduction edges were within about 0.8 eV, as often high as low. MgO's was about 3 eV too low, and that of an oxide of Al and Ti 1.5 eV too high. So a change in the barrier for electrons between insulators was no better than predicting none.", "caveats": ["By our own rule, a cell is partly crystallised if its cations' strongest Bragg peak is over half a perfect crystal's. Glassy ones have 0.15 to 0.4 of it, and some lie between.", "The hybrid's gaps of these glasses can miss those of real films by about 2 eV either way. Silica's is 9.9 eV against a measured 8.9 (Afanas'ev and Stesmans, 2000), and MgO's barriers on GaN are 2.3 eV for holes and 0.1 for electrons, against a measured 1.2 and 2.8 (Supardan and colleagues, 2019)."], "against_photoemission": "This very pair wasn't compared. In the check's SiO₂ on 4H-SiC, the insulator's conduction edge over the channel's valence edge is 0.13 eV above one group's measured value, and the barrier for holes is 0.88 eV above one group's measured value. This design may miss by another amount.", "quench_ps": 13.8, "partly_crystallised": false, "strongest_bragg_peak_of_the_cations": 0.194, "barriers_ev": {"electrons": 3.819, "holes": 2.025}, "r2scan_gap_at_one_k_point_ev": 1.507, "largest_force_left_ev_angstrom": 0.071, "structure_from_learned_potential": {"lattice_angstrom": [[9.228, 5.328, 0.0], [-9.228, 5.328, 0.0], [0.0, 0.0, 47.232]], "sites_fractional": [["Si", 0.9993, 0.5008, 0.5735], ["Si", 0.1712, 0.8374, 0.5809], ["Si", 0.0015, 0.0032, 0.58], ["Si", 0.168, 0.3315, 0.5797], ["Si", 0.3329, 0.6678, 0.5811], ["Si", 0.3293, 0.1673, 0.5799], ["Si", 0.5011, 0.5015, 0.58], ["Si", 0.6648, 0.8286, 0.5817], ["Si", 0.5024, 0.0046, 0.5797], ["Si", 0.6627, 0.3302, 0.5793], ["Si", 0.8296, 0.6687, 0.5813], ["Si", 0.8272, 0.1661, 0.5809], ["C", 0.1665, 0.6679, 0.5668], ["C", 0.3343, 0.0023, 0.5668], ["C", 0.1654, 0.167, 0.565], ["C", 0.3329, 0.5015, 0.5677], ["C", 0.5, 0.834, 0.568], ["C", 0.4982, 0.3336, 0.567], ["C", 0.6664, 0.6669, 0.5659], ["C", 0.8307, 0.9997, 0.5684], ["C", 0.6668, 0.1681, 0.5651], ["C", 0.8317, 0.5013, 0.5679], ["C", 0.0003, 0.833, 0.5684], ["C", 0.9987, 0.3324, 0.5679], ["Si", 0.1672, 0.6674, 0.5263], ["Si", 0.3335, 0.0008, 0.5269], ["Si", 0.1667, 0.1666, 0.5262], ["Si", 0.3339, 0.5005, 0.5272], ["Si", 0.5005, 0.8334, 0.5274], ["Si", 0.4992, 0.333, 0.5269], ["Si", 0.6667, 0.6672, 0.5267], ["Si", 0.8322, 0.9995, 0.5276], ["Si", 0.6662, 0.1663, 0.5262], ["Si", 0.8325, 0.5005, 0.5265], ["Si", 0.0001, 0.8336, 0.5275], ["Si", 0.9996, 0.3323, 0.5265], ["C", 0.1667, 0.5, 0.5137], ["C", 0.3333, 0.8333, 0.5137], ["C", 0.1667, 1.0, 0.5137], ["C", 0.3333, 0.3333, 0.5137], ["C", 0.5, 0.6667, 0.5137], ["C", 0.5, 0.1667, 0.5137], ["C", 0.6667, 0.5, 0.5137], ["C", 0.8333, 0.8333, 0.5137], ["C", 0.6667, 1.0, 0.5137], ["C", 0.8333, 0.3333, 0.5137], ["C", 0.0, 0.6667, 0.5137], ["C", 0.0, 0.1667, 0.5137], ["Si", 0.1667, 0.5, 0.4736], ["Si", 0.3333, 0.8333, 0.4736], ["Si", 0.1667, 1.0, 0.4736], ["Si", 0.3333, 0.3333, 0.4736], ["Si", 0.5, 0.6667, 0.4736], ["Si", 0.5, 0.1667, 0.4736], ["Si", 0.6667, 0.5, 0.4736], ["Si", 0.8333, 0.8333, 0.4736], ["Si", 0.6667, 1.0, 0.4736], ["Si", 0.8333, 0.3333, 0.4736], ["Si", 0.0, 0.6667, 0.4736], ["Si", 0.0, 0.1667, 0.4736], ["C", 0.1667, 0.6667, 0.4602], ["C", 0.3333, 0.0, 0.4602], ["C", 0.1667, 0.1667, 0.4602], ["C", 0.3333, 0.5, 0.4602], ["C", 0.5, 0.8333, 0.4602], ["C", 0.5, 0.3333, 0.4602], ["C", 0.6667, 0.6667, 0.4602], ["C", 0.8333, 0.0, 0.4602], ["C", 0.6667, 0.1667, 0.4602], ["C", 0.8333, 0.5, 0.4602], ["C", 0.0, 0.8333, 0.4602], ["C", 0.0, 0.3333, 0.4602], ["Si", 0.1667, 0.6667, 0.4203], ["Si", 0.3333, 0.0, 0.4203], ["Si", 0.1667, 0.1667, 0.4203], ["Si", 0.3333, 0.5, 0.4203], ["Si", 0.5, 0.8333, 0.4203], ["Si", 0.5, 0.3333, 0.4203], ["Si", 0.6667, 0.6667, 0.4203], ["Si", 0.8333, 0.0, 0.4203], ["Si", 0.6667, 0.1667, 0.4203], ["Si", 0.8333, 0.5, 0.4203], ["Si", 0.0, 0.8333, 0.4203], ["Si", 0.0, 0.3333, 0.4203], ["C", 1.0, 0.5, 0.4071], ["C", 0.1667, 0.8333, 0.4071], ["C", 0.0, 0.0, 0.4071], ["C", 0.1667, 0.3333, 0.4071], ["C", 0.3333, 0.6667, 0.4071], ["C", 0.3333, 0.1667, 0.4071], ["C", 0.5, 0.5, 0.4071], ["C", 0.6667, 0.8333, 0.4071], ["C", 0.5, 1.0, 0.4071], ["C", 0.6667, 0.3333, 0.4071], ["C", 0.8333, 0.6667, 0.4071], ["C", 0.8333, 0.1667, 0.4071], ["Si", 1.0, 0.5, 0.367], ["Si", 0.1667, 0.8333, 0.367], ["Si", 0.0, 0.0, 0.367], ["Si", 0.1667, 0.3333, 0.367], ["Si", 0.3333, 0.6667, 0.367], ["Si", 0.3333, 0.1667, 0.367], ["Si", 0.5, 0.5, 0.367], ["Si", 0.6667, 0.8333, 0.367], ["Si", 0.5, 1.0, 0.367], ["Si", 0.6667, 0.3333, 0.367], ["Si", 0.8333, 0.6667, 0.367], ["Si", 0.8333, 0.1667, 0.367], ["C", 0.1667, 0.6667, 0.3536], ["C", 0.3333, 0.0, 0.3536], ["C", 0.1667, 0.1667, 0.3536], ["C", 0.3333, 0.5, 0.3536], ["C", 0.5, 0.8333, 0.3536], ["C", 0.5, 0.3333, 0.3536], ["C", 0.6667, 0.6667, 0.3536], ["C", 0.8333, 0.0, 0.3536], ["C", 0.6667, 0.1667, 0.3536], ["C", 0.8333, 0.5, 0.3536], ["C", 0.0, 0.8333, 0.3536], ["C", 0.0, 0.3333, 0.3536], ["H", 0.1667, 0.6667, 0.331], ["H", 0.3333, 0.0, 0.331], ["H", 0.1667, 0.1667, 0.331], ["H", 0.3333, 0.5, 0.331], ["H", 0.5, 0.8333, 0.331], ["H", 0.5, 0.3333, 0.331], ["H", 0.6667, 0.6667, 0.331], ["H", 0.8333, 0.0, 0.331], ["H", 0.6667, 0.1667, 0.331], ["H", 0.8333, 0.5, 0.331], ["H", 0.0, 0.8333, 0.331], ["H", 0.0, 0.3333, 0.331], ["Si", 0.9986, 0.493, 0.9987], ["Si", 0.1625, 0.8281, 0.0007], ["Si", 0.0004, 0.9984, 0.0005], ["Si", 0.1573, 0.3315, 0.9988], ["Si", 0.3334, 0.6646, 0.9994], ["Si", 0.3336, 0.1664, 0.9993], ["Si", 0.4978, 0.5037, 0.9998], ["Si", 0.6671, 0.8364, 0.0031], ["Si", 0.4955, 0.0024, 0.9985], ["Si", 0.6678, 0.3382, 0.0003], ["Si", 0.832, 0.669, 0.0006], ["Si", 0.8353, 0.1659, 0.001], ["C", 0.1654, 0.6627, 0.0123], ["C", 0.3298, 0.9983, 0.0131], ["C", 0.1661, 0.1669, 0.0116], ["C", 0.3289, 0.497, 0.013], ["C", 0.4983, 0.8361, 0.0125], ["C", 0.4988, 0.3352, 0.0126], ["C", 0.6654, 0.6668, 0.0143], ["C", 0.8359, 0.0007, 0.0146], ["C", 0.665, 0.167, 0.0121], ["C", 0.8361, 0.5035, 0.0124], ["C", 0.9991, 0.8328, 0.014], ["C", 0.997, 0.3322, 0.0149], ["Si", 0.1663, 0.6652, 0.0529], ["Si", 0.3328, 0.9997, 0.0532], ["Si", 0.1666, 0.1669, 0.0527], ["Si", 0.332, 0.4991, 0.053], ["Si", 0.4992, 0.8341, 0.0531], ["Si", 0.4995, 0.3337, 0.053], ["Si", 0.6664, 0.6662, 0.0538], ["Si", 0.8345, 0.0006, 0.054], ["Si", 0.6662, 0.1666, 0.0529], ["Si", 0.8343, 0.5008, 0.053], ["Si", 0.9998, 0.8333, 0.0537], ["Si", 0.9998, 0.3336, 0.0538], ["C", 0.1667, 0.5, 0.0665], ["C", 0.3333, 0.8333, 0.0665], ["C", 0.1667, 1.0, 0.0665], ["C", 0.3333, 0.3333, 0.0665], ["C", 0.5, 0.6667, 0.0665], ["C", 0.5, 0.1667, 0.0665], ["C", 0.6667, 0.5, 0.0665], ["C", 0.8333, 0.8333, 0.0665], ["C", 0.6667, 1.0, 0.0665], ["C", 0.8333, 0.3333, 0.0665], ["C", 0.0, 0.6667, 0.0665], ["C", 0.0, 0.1667, 0.0665], ["Si", 0.1667, 0.5, 0.1066], ["Si", 0.3333, 0.8333, 0.1066], ["Si", 0.1667, 1.0, 0.1066], ["Si", 0.3333, 0.3333, 0.1066], ["Si", 0.5, 0.6667, 0.1066], ["Si", 0.5, 0.1667, 0.1066], ["Si", 0.6667, 0.5, 0.1066], ["Si", 0.8333, 0.8333, 0.1066], ["Si", 0.6667, 1.0, 0.1066], ["Si", 0.8333, 0.3333, 0.1066], ["Si", 0.0, 0.6667, 0.1066], ["Si", 0.0, 0.1667, 0.1066], ["C", 0.1667, 0.6667, 0.12], ["C", 0.3333, 0.0, 0.12], ["C", 0.1667, 0.1667, 0.12], ["C", 0.3333, 0.5, 0.12], ["C", 0.5, 0.8333, 0.12], ["C", 0.5, 0.3333, 0.12], ["C", 0.6667, 0.6667, 0.12], ["C", 0.8333, 0.0, 0.12], ["C", 0.6667, 0.1667, 0.12], ["C", 0.8333, 0.5, 0.12], ["C", 0.0, 0.8333, 0.12], ["C", 0.0, 0.3333, 0.12], ["Si", 0.1667, 0.6667, 0.1599], ["Si", 0.3333, 0.0, 0.1599], ["Si", 0.1667, 0.1667, 0.1599], ["Si", 0.3333, 0.5, 0.1599], ["Si", 0.5, 0.8333, 0.1599], ["Si", 0.5, 0.3333, 0.1599], ["Si", 0.6667, 0.6667, 0.1599], ["Si", 0.8333, 0.0, 0.1599], ["Si", 0.6667, 0.1667, 0.1599], ["Si", 0.8333, 0.5, 0.1599], ["Si", 0.0, 0.8333, 0.1599], ["Si", 0.0, 0.3333, 0.1599], ["C", 1.0, 0.5, 0.1731], ["C", 0.1667, 0.8333, 0.1731], ["C", 0.0, 0.0, 0.1731], ["C", 0.1667, 0.3333, 0.1731], ["C", 0.3333, 0.6667, 0.1731], ["C", 0.3333, 0.1667, 0.1731], ["C", 0.5, 0.5, 0.1731], ["C", 0.6667, 0.8333, 0.1731], ["C", 0.5, 1.0, 0.1731], ["C", 0.6667, 0.3333, 0.1731], ["C", 0.8333, 0.6667, 0.1731], ["C", 0.8333, 0.1667, 0.1731], ["Si", 1.0, 0.5, 0.2132], ["Si", 0.1667, 0.8333, 0.2132], ["Si", 0.0, 0.0, 0.2132], ["Si", 0.1667, 0.3333, 0.2132], ["Si", 0.3333, 0.6667, 0.2132], ["Si", 0.3333, 0.1667, 0.2132], ["Si", 0.5, 0.5, 0.2132], ["Si", 0.6667, 0.8333, 0.2132], ["Si", 0.5, 1.0, 0.2132], ["Si", 0.6667, 0.3333, 0.2132], ["Si", 0.8333, 0.6667, 0.2132], ["Si", 0.8333, 0.1667, 0.2132], ["C", 0.1667, 0.6667, 0.2266], ["C", 0.3333, 0.0, 0.2266], ["C", 0.1667, 0.1667, 0.2266], ["C", 0.3333, 0.5, 0.2266], ["C", 0.5, 0.8333, 0.2266], ["C", 0.5, 0.3333, 0.2266], ["C", 0.6667, 0.6667, 0.2266], ["C", 0.8333, 0.0, 0.2266], ["C", 0.6667, 0.1667, 0.2266], ["C", 0.8333, 0.5, 0.2266], ["C", 0.0, 0.8333, 0.2266], ["C", 0.0, 0.3333, 0.2266], ["H", 0.1667, 0.6667, 0.2492], ["H", 0.3333, 0.0, 0.2492], ["H", 0.1667, 0.1667, 0.2492], ["H", 0.3333, 0.5, 0.2492], ["H", 0.5, 0.8333, 0.2492], ["H", 0.5, 0.3333, 0.2492], ["H", 0.6667, 0.6667, 0.2492], ["H", 0.8333, 0.0, 0.2492], ["H", 0.6667, 0.1667, 0.2492], ["H", 0.8333, 0.5, 0.2492], ["H", 0.0, 0.8333, 0.2492], ["H", 0.0, 0.3333, 0.2492], ["O", 0.1632, 0.3102, 0.6136], ["O", 0.843, 0.4461, 0.6648], ["O", 0.1297, 0.3555, 0.848], ["Si", 0.1597, 0.2945, 0.8191], ["O", 0.7079, 0.0154, 0.9101], ["Si", 0.5532, 0.1864, 0.8432], ["O", 0.0245, 0.608, 0.7031], ["O", 0.8844, 0.0841, 0.8618], ["Si", 0.2705, 0.1583, 0.8546], ["O", 0.8265, 0.8755, 0.8302], ["O", 0.6329, 0.8032, 0.8749], ["O", 0.8111, 0.2881, 0.9288], ["Si", 0.8191, 0.8365, 0.9546], ["O", 0.8543, 0.1655, 0.967], ["Si", 0.1625, 0.1667, 0.6278], ["O", 0.9893, 0.4619, 0.9643], ["Si", 0.8747, 0.5461, 0.8901], ["O", 0.819, 0.8435, 0.9204], ["Si", 0.664, 0.9815, 0.7596], ["O", 0.2996, 0.5612, 0.7487], ["Si", 0.6868, 0.6954, 0.6951], ["O", 0.2372, 0.1246, 0.7102], ["O", 0.021, 0.1329, 0.8134], ["O", 0.56, 0.65, 0.7194], ["O", 0.1995, 0.8397, 0.6146], ["O", 0.3465, 0.6616, 0.965], ["O", 0.7985, 0.3042, 0.7105], ["Si", 0.9861, 0.7349, 0.7071], ["O", 0.5092, 0.8351, 0.7521], ["O", 0.5167, 0.5151, 0.6143], ["O", 0.5459, 0.5438, 0.8553], ["O", 0.3068, 0.168, 0.614], ["O", 0.831, 0.6957, 0.9652], ["Zr", 0.083, 0.8484, 0.9306], ["Si", 0.4306, 0.8859, 0.6909], ["Si", 0.4119, 0.0899, 0.9429], ["O", 0.6883, 0.9809, 0.7931], ["O", 0.3733, 0.8539, 0.6582], ["O", 0.5033, 0.5306, 0.9656], ["Si", 0.4938, 0.661, 0.8586], ["O", 0.6477, 0.1826, 0.6612], ["Zr", 0.1228, 0.269, 0.6934], ["O", 0.3708, 0.727, 0.7043], ["O", 0.4997, 0.7484, 0.8302], ["O", 0.4783, 0.3652, 0.7582], ["Si", 0.7125, 0.3196, 0.6838], ["Si", 0.9723, 0.3098, 0.9482], ["O", 0.8215, 0.6116, 0.8648], ["Si", 0.6715, 0.852, 0.9077], ["O", 0.015, 0.6865, 0.9051], ["Si", 0.0129, 0.5187, 0.6744], ["O", 0.7477, 0.4844, 0.9148], ["O", 0.9057, 0.1362, 0.6943], ["Si", 0.4351, 0.6893, 0.732], ["Si", 0.7638, 0.9949, 0.7035], ["O", 0.803, 0.6594, 0.6156], ["O", 0.3429, 0.412, 0.6928], ["Si", 0.1634, 0.4006, 0.7572], ["O", 0.7736, 0.9692, 0.7375], ["O", 0.4794, 0.0132, 0.9637], ["Si", 0.6614, 0.1751, 0.628], ["Zr", 0.6774, 0.9395, 0.8329], ["O", 0.3392, 0.1574, 0.9646], ["Zr", 0.2139, 0.3903, 0.8887], ["O", 0.5813, 0.3387, 0.6949], ["Si", 0.6941, 0.3404, 0.9335], ["O", 0.0807, 0.8616, 0.6827], ["O", 0.3554, 0.969, 0.7056], ["O", 0.7623, 0.8626, 0.6868], ["O", 0.689, 0.8478, 0.9686], ["O", 0.0804, 0.4178, 0.6793], ["O", 0.6471, 0.1104, 0.8546], ["O", 0.661, 0.7989, 0.6161], ["O", 0.3157, 0.4673, 0.9252], ["O", 0.1243, 0.3234, 0.9652], ["Si", 0.966, 0.0216, 0.8401], ["O", 0.6041, 0.9775, 0.6962], ["O", 0.6711, 0.3596, 0.9664], ["O", 0.0213, 0.2867, 0.9148], ["O", 0.1518, 0.167, 0.6604], ["O", 0.6948, 0.5252, 0.813], ["O", 0.6965, 0.1478, 0.7545], ["O", 0.5243, 0.0298, 0.6139], ["O", 0.5369, 0.2103, 0.9229], ["O", 0.9965, 0.3661, 0.7514], ["O", 0.0887, 0.8464, 0.7324], ["O", 0.623, 0.3469, 0.857], ["O", 0.1783, 0.2882, 0.737], ["O", 0.103, 0.0182, 0.8544], ["Si", 0.6742, 0.5123, 0.8466], ["Si", 0.6564, 0.652, 0.6298], ["O", 0.8065, 0.1748, 0.6151], ["O", 0.8121, 0.6662, 0.7078], ["O", 0.2823, 0.9828, 0.9215], ["O", 0.1864, 0.3886, 0.791], ["O", 0.1018, 0.6263, 0.6482], ["Si", 0.8267, 0.3097, 0.7442], ["Si", 0.424, 0.5944, 0.9447], ["Si", 0.2516, 0.7518, 0.6359], ["O", 0.7871, 0.4194, 0.7598], ["O", 0.9823, 0.969, 0.9644], ["O", 0.5613, 0.1997, 0.8093], ["O", 0.8996, 0.4167, 0.8791], ["O", 0.3453, 0.5935, 0.8749], ["O", 0.2919, 0.2593, 0.8266], ["Si", 0.1991, 0.961, 0.7077], ["O", 0.6624, 0.3158, 0.6134], ["O", 0.5397, 0.726, 0.9251], ["O", 0.0212, 0.023, 0.6139], ["O", 0.1431, 0.8111, 0.9663], ["Zr", 0.8273, 0.202, 0.8876], ["Zr", 0.6208, 0.3715, 0.7839], ["Zr", 0.4133, 0.3228, 0.7176], ["O", 0.2804, 0.2495, 0.8827], ["O", 0.321, 0.6767, 0.6151], ["O", 0.6388, 0.6232, 0.6632], ["O", 0.3844, 0.0998, 0.8538]]}, "structure_after_r2scan": {"lattice_angstrom": [[9.228, 5.328, 0.0], [-9.228, 5.328, 0.0], [0.0, 0.0, 47.232]], "sites_fractional": [["Si", 0.0002, 0.5009, 0.5738], ["Si", 0.1722, 0.8376, 0.5811], ["Si", 0.002, 0.0027, 0.5801], ["Si", 0.1685, 0.3312, 0.58], ["Si", 0.334, 0.668, 0.5812], ["Si", 0.3303, 0.1672, 0.5799], ["Si", 0.5017, 0.501, 0.5801], ["Si", 0.6655, 0.8282, 0.5818], ["Si", 0.5035, 0.0047, 0.58], ["Si", 0.6637, 0.3302, 0.5795], ["Si", 0.8307, 0.6685, 0.5811], ["Si", 0.8283, 0.166, 0.581], ["C", 0.1673, 0.668, 0.5669], ["C", 0.3353, 0.0024, 0.567], ["C", 0.1659, 0.1668, 0.565], ["C", 0.3335, 0.5013, 0.5679], ["C", 0.5009, 0.8342, 0.5681], ["C", 0.4992, 0.3335, 0.5671], ["C", 0.667, 0.6667, 0.5658], ["C", 0.8315, 0.9994, 0.5685], ["C", 0.6677, 0.1681, 0.5652], ["C", 0.8325, 0.5012, 0.5677], ["C", 0.0013, 0.8331, 0.5685], ["C", 0.9996, 0.3326, 0.5678], ["Si", 0.1672, 0.6673, 0.5264], ["Si", 0.3336, 0.0009, 0.5272], ["Si", 0.1669, 0.1666, 0.5264], ["Si", 0.334, 0.5003, 0.5274], ["Si", 0.5008, 0.8334, 0.5276], ["Si", 0.4993, 0.3328, 0.5271], ["Si", 0.6668, 0.6672, 0.5268], ["Si", 0.8321, 0.9993, 0.5277], ["Si", 0.6662, 0.1661, 0.5264], ["Si", 0.8327, 0.5004, 0.5265], ["Si", 0.0003, 0.8336, 0.5277], ["Si", 0.9997, 0.3324, 0.5265], ["C", 0.1667, 0.5, 0.5137], ["C", 0.3333, 0.8333, 0.5137], ["C", 0.1667, 1.0, 0.5137], ["C", 0.3333, 0.3333, 0.5137], ["C", 0.5, 0.6667, 0.5137], ["C", 0.5, 0.1667, 0.5137], ["C", 0.6667, 0.5, 0.5137], ["C", 0.8333, 0.8333, 0.5137], ["C", 0.6667, 1.0, 0.5137], ["C", 0.8333, 0.3333, 0.5137], ["C", 0.0, 0.6667, 0.5137], ["C", 0.0, 0.1667, 0.5137], ["Si", 0.1667, 0.5, 0.4736], ["Si", 0.3333, 0.8333, 0.4736], ["Si", 0.1667, 1.0, 0.4736], ["Si", 0.3333, 0.3333, 0.4736], ["Si", 0.5, 0.6667, 0.4736], ["Si", 0.5, 0.1667, 0.4736], ["Si", 0.6667, 0.5, 0.4736], ["Si", 0.8333, 0.8333, 0.4736], ["Si", 0.6667, 1.0, 0.4736], ["Si", 0.8333, 0.3333, 0.4736], ["Si", 0.0, 0.6667, 0.4736], ["Si", 0.0, 0.1667, 0.4736], ["C", 0.1667, 0.6667, 0.4602], ["C", 0.3333, 0.0, 0.4602], ["C", 0.1667, 0.1667, 0.4602], ["C", 0.3333, 0.5, 0.4602], ["C", 0.5, 0.8333, 0.4602], ["C", 0.5, 0.3333, 0.4602], ["C", 0.6667, 0.6667, 0.4602], ["C", 0.8333, 0.0, 0.4602], ["C", 0.6667, 0.1667, 0.4602], ["C", 0.8333, 0.5, 0.4602], ["C", 0.0, 0.8333, 0.4602], ["C", 0.0, 0.3333, 0.4602], ["Si", 0.1667, 0.6667, 0.4203], ["Si", 0.3333, 0.0, 0.4203], ["Si", 0.1667, 0.1667, 0.4203], ["Si", 0.3333, 0.5, 0.4203], ["Si", 0.5, 0.8333, 0.4203], ["Si", 0.5, 0.3333, 0.4203], ["Si", 0.6667, 0.6667, 0.4203], ["Si", 0.8333, 0.0, 0.4203], ["Si", 0.6667, 0.1667, 0.4203], ["Si", 0.8333, 0.5, 0.4203], ["Si", 0.0, 0.8333, 0.4203], ["Si", 0.0, 0.3333, 0.4203], ["C", 1.0, 0.5, 0.4071], ["C", 0.1667, 0.8333, 0.4071], ["C", 0.0, 0.0, 0.4071], ["C", 0.1667, 0.3333, 0.4071], ["C", 0.3333, 0.6667, 0.4071], ["C", 0.3333, 0.1667, 0.4071], ["C", 0.5, 0.5, 0.4071], ["C", 0.6667, 0.8333, 0.4071], ["C", 0.5, 1.0, 0.4071], ["C", 0.6667, 0.3333, 0.4071], ["C", 0.8333, 0.6667, 0.4071], ["C", 0.8333, 0.1667, 0.4071], ["Si", 1.0, 0.5, 0.367], ["Si", 0.1667, 0.8333, 0.367], ["Si", 0.0, 0.0, 0.367], ["Si", 0.1667, 0.3333, 0.367], ["Si", 0.3333, 0.6667, 0.367], ["Si", 0.3333, 0.1667, 0.367], ["Si", 0.5, 0.5, 0.367], ["Si", 0.6667, 0.8333, 0.367], ["Si", 0.5, 1.0, 0.367], ["Si", 0.6667, 0.3333, 0.367], ["Si", 0.8333, 0.6667, 0.367], ["Si", 0.8333, 0.1667, 0.367], ["C", 0.1667, 0.6667, 0.3536], ["C", 0.3333, 0.0, 0.3536], ["C", 0.1667, 0.1667, 0.3536], ["C", 0.3333, 0.5, 0.3536], ["C", 0.5, 0.8333, 0.3536], ["C", 0.5, 0.3333, 0.3536], ["C", 0.6667, 0.6667, 0.3536], ["C", 0.8333, 0.0, 0.3536], ["C", 0.6667, 0.1667, 0.3536], ["C", 0.8333, 0.5, 0.3536], ["C", 0.0, 0.8333, 0.3536], ["C", 0.0, 0.3333, 0.3536], ["H", 0.1667, 0.6667, 0.331], ["H", 0.3333, 0.0, 0.331], ["H", 0.1667, 0.1667, 0.331], ["H", 0.3333, 0.5, 0.331], ["H", 0.5, 0.8333, 0.331], ["H", 0.5, 0.3333, 0.331], ["H", 0.6667, 0.6667, 0.331], ["H", 0.8333, 0.0, 0.331], ["H", 0.6667, 0.1667, 0.331], ["H", 0.8333, 0.5, 0.331], ["H", 0.0, 0.8333, 0.331], ["H", 0.0, 0.3333, 0.331], ["Si", 0.9992, 0.4925, 0.9988], ["Si", 0.1629, 0.8272, 0.0009], ["Si", 0.0004, 0.9974, 0.0004], ["Si", 0.1585, 0.331, 0.9989], ["Si", 0.3333, 0.663, 0.9993], ["Si", 0.334, 0.1651, 0.9993], ["Si", 0.4986, 0.503, 0.0], ["Si", 0.6674, 0.8353, 0.003], ["Si", 0.4954, 0.0006, 0.9987], ["Si", 0.6677, 0.3367, 0.0003], ["Si", 0.8323, 0.6679, 0.0007], ["Si", 0.8358, 0.1652, 0.0009], ["C", 0.166, 0.662, 0.0124], ["C", 0.33, 0.9973, 0.0133], ["C", 0.1667, 0.166, 0.0115], ["C", 0.3296, 0.4962, 0.0131], ["C", 0.4983, 0.8346, 0.0124], ["C", 0.499, 0.3342, 0.0126], ["C", 0.6658, 0.666, 0.0143], ["C", 0.8359, 0.0, 0.0146], ["C", 0.6655, 0.166, 0.0121], ["C", 0.836, 0.5023, 0.0124], ["C", 0.9995, 0.8321, 0.014], ["C", 0.9976, 0.3314, 0.0149], ["Si", 0.1664, 0.665, 0.0528], ["Si", 0.3328, 0.9995, 0.0531], ["Si", 0.1665, 0.1666, 0.0526], ["Si", 0.332, 0.4988, 0.0529], ["Si", 0.4992, 0.8338, 0.053], ["Si", 0.4994, 0.3335, 0.0529], ["Si", 0.6665, 0.666, 0.0537], ["Si", 0.8346, 0.0005, 0.0539], ["Si", 0.6663, 0.1664, 0.0527], ["Si", 0.8344, 0.5007, 0.0529], ["Si", 0.9998, 0.8332, 0.0536], ["Si", 0.9998, 0.3335, 0.0537], ["C", 0.1667, 0.5, 0.0665], ["C", 0.3333, 0.8333, 0.0665], ["C", 0.1667, 1.0, 0.0665], ["C", 0.3333, 0.3333, 0.0665], ["C", 0.5, 0.6667, 0.0665], ["C", 0.5, 0.1667, 0.0665], ["C", 0.6667, 0.5, 0.0665], ["C", 0.8333, 0.8333, 0.0665], ["C", 0.6667, 1.0, 0.0665], ["C", 0.8333, 0.3333, 0.0665], ["C", 0.0, 0.6667, 0.0665], ["C", 0.0, 0.1667, 0.0665], ["Si", 0.1667, 0.5, 0.1066], ["Si", 0.3333, 0.8333, 0.1066], ["Si", 0.1667, 1.0, 0.1066], ["Si", 0.3333, 0.3333, 0.1066], ["Si", 0.5, 0.6667, 0.1066], ["Si", 0.5, 0.1667, 0.1066], ["Si", 0.6667, 0.5, 0.1066], ["Si", 0.8333, 0.8333, 0.1066], ["Si", 0.6667, 1.0, 0.1066], ["Si", 0.8333, 0.3333, 0.1066], ["Si", 0.0, 0.6667, 0.1066], ["Si", 0.0, 0.1667, 0.1066], ["C", 0.1667, 0.6667, 0.12], ["C", 0.3333, 0.0, 0.12], ["C", 0.1667, 0.1667, 0.12], ["C", 0.3333, 0.5, 0.12], ["C", 0.5, 0.8333, 0.12], ["C", 0.5, 0.3333, 0.12], ["C", 0.6667, 0.6667, 0.12], ["C", 0.8333, 0.0, 0.12], ["C", 0.6667, 0.1667, 0.12], ["C", 0.8333, 0.5, 0.12], ["C", 0.0, 0.8333, 0.12], ["C", 0.0, 0.3333, 0.12], ["Si", 0.1667, 0.6667, 0.1599], ["Si", 0.3333, 0.0, 0.1599], ["Si", 0.1667, 0.1667, 0.1599], ["Si", 0.3333, 0.5, 0.1599], ["Si", 0.5, 0.8333, 0.1599], ["Si", 0.5, 0.3333, 0.1599], ["Si", 0.6667, 0.6667, 0.1599], ["Si", 0.8333, 0.0, 0.1599], ["Si", 0.6667, 0.1667, 0.1599], ["Si", 0.8333, 0.5, 0.1599], ["Si", 0.0, 0.8333, 0.1599], ["Si", 0.0, 0.3333, 0.1599], ["C", 1.0, 0.5, 0.1731], ["C", 0.1667, 0.8333, 0.1731], ["C", 0.0, 0.0, 0.1731], ["C", 0.1667, 0.3333, 0.1731], ["C", 0.3333, 0.6667, 0.1731], ["C", 0.3333, 0.1667, 0.1731], ["C", 0.5, 0.5, 0.1731], ["C", 0.6667, 0.8333, 0.1731], ["C", 0.5, 1.0, 0.1731], ["C", 0.6667, 0.3333, 0.1731], ["C", 0.8333, 0.6667, 0.1731], ["C", 0.8333, 0.1667, 0.1731], ["Si", 1.0, 0.5, 0.2132], ["Si", 0.1667, 0.8333, 0.2132], ["Si", 0.0, 0.0, 0.2132], ["Si", 0.1667, 0.3333, 0.2132], ["Si", 0.3333, 0.6667, 0.2132], ["Si", 0.3333, 0.1667, 0.2132], ["Si", 0.5, 0.5, 0.2132], ["Si", 0.6667, 0.8333, 0.2132], ["Si", 0.5, 1.0, 0.2132], ["Si", 0.6667, 0.3333, 0.2132], ["Si", 0.8333, 0.6667, 0.2132], ["Si", 0.8333, 0.1667, 0.2132], ["C", 0.1667, 0.6667, 0.2266], ["C", 0.3333, 0.0, 0.2266], ["C", 0.1667, 0.1667, 0.2266], ["C", 0.3333, 0.5, 0.2266], ["C", 0.5, 0.8333, 0.2266], ["C", 0.5, 0.3333, 0.2266], ["C", 0.6667, 0.6667, 0.2266], ["C", 0.8333, 0.0, 0.2266], ["C", 0.6667, 0.1667, 0.2266], ["C", 0.8333, 0.5, 0.2266], ["C", 0.0, 0.8333, 0.2266], ["C", 0.0, 0.3333, 0.2266], ["H", 0.1667, 0.6667, 0.2492], ["H", 0.3333, 0.0, 0.2492], ["H", 0.1667, 0.1667, 0.2492], ["H", 0.3333, 0.5, 0.2492], ["H", 0.5, 0.8333, 0.2492], ["H", 0.5, 0.3333, 0.2492], ["H", 0.6667, 0.6667, 0.2492], ["H", 0.8333, 0.0, 0.2492], ["H", 0.6667, 0.1667, 0.2492], ["H", 0.8333, 0.5, 0.2492], ["H", 0.0, 0.8333, 0.2492], ["H", 0.0, 0.3333, 0.2492], ["O", 0.1622, 0.3079, 0.6139], ["O", 0.8507, 0.4481, 0.6653], ["O", 0.1449, 0.3576, 0.8474], ["Si", 0.1687, 0.2905, 0.8188], ["O", 0.708, 0.0152, 0.9107], ["Si", 0.5548, 0.1832, 0.8433], ["O", 0.0312, 0.61, 0.7042], ["O", 0.8948, 0.0892, 0.8633], ["Si", 0.2748, 0.1532, 0.8547], ["O", 0.8286, 0.8759, 0.8321], ["O", 0.6306, 0.8035, 0.8753], ["O", 0.8134, 0.2885, 0.929], ["Si", 0.8197, 0.8348, 0.9545], ["O", 0.8582, 0.166, 0.967], ["Si", 0.1632, 0.1651, 0.6279], ["O", 0.9918, 0.4626, 0.9644], ["Si", 0.8699, 0.5424, 0.8904], ["O", 0.8167, 0.8415, 0.9203], ["Si", 0.6734, 0.9757, 0.7592], ["O", 0.307, 0.5588, 0.7482], ["Si", 0.694, 0.6952, 0.6945], ["O", 0.2538, 0.1288, 0.7098], ["O", 0.0246, 0.1314, 0.8142], ["O", 0.5667, 0.6449, 0.719], ["O", 0.2016, 0.8394, 0.6148], ["O", 0.3441, 0.6562, 0.965], ["O", 0.8046, 0.306, 0.7112], ["Si", 0.9962, 0.74, 0.7074], ["O", 0.5171, 0.8314, 0.7513], ["O", 0.5188, 0.5147, 0.6144], ["O", 0.5403, 0.5415, 0.8564], ["O", 0.3076, 0.1678, 0.614], ["O", 0.8316, 0.6948, 0.9652], ["Zr", 0.0813, 0.8445, 0.9309], ["Si", 0.4376, 0.8846, 0.6909], ["Si", 0.4109, 0.0849, 0.9431], ["O", 0.6965, 0.972, 0.7925], ["O", 0.3797, 0.857, 0.6582], ["O", 0.5049, 0.5308, 0.9659], ["Si", 0.4903, 0.6609, 0.8592], ["O", 0.6544, 0.1848, 0.6616], ["Zr", 0.1286, 0.2701, 0.6932], ["O", 0.3802, 0.724, 0.7034], ["O", 0.4993, 0.7478, 0.8305], ["O", 0.4844, 0.3667, 0.758], ["Si", 0.7205, 0.322, 0.6844], ["Si", 0.9759, 0.3112, 0.9482], ["O", 0.8147, 0.6076, 0.8654], ["Si", 0.6699, 0.8515, 0.908], ["O", 0.0104, 0.6807, 0.9058], ["Si", 0.02, 0.5217, 0.6754], ["O", 0.7428, 0.48, 0.915], ["O", 0.9105, 0.1358, 0.6941], ["Si", 0.4424, 0.6859, 0.7314], ["Si", 0.7695, 0.9933, 0.7029], ["O", 0.8049, 0.6588, 0.6153], ["O", 0.3472, 0.4136, 0.692], ["Si", 0.1711, 0.398, 0.7569], ["O", 0.781, 0.9622, 0.7366], ["O", 0.4774, 0.0081, 0.964], ["Si", 0.6646, 0.176, 0.6284], ["Zr", 0.6785, 0.9366, 0.8327], ["O", 0.3404, 0.1548, 0.9646], ["Zr", 0.2187, 0.3874, 0.8886], ["O", 0.5916, 0.3457, 0.695], ["Si", 0.693, 0.3364, 0.9336], ["O", 0.0932, 0.8641, 0.6829], ["O", 0.3629, 0.9642, 0.7068], ["O", 0.7632, 0.8607, 0.6854], ["O", 0.6907, 0.8467, 0.9686], ["O", 0.0856, 0.4193, 0.6799], ["O", 0.6518, 0.1107, 0.8547], ["O", 0.6621, 0.7975, 0.6162], ["O", 0.3216, 0.4628, 0.925], ["O", 0.1272, 0.3244, 0.9653], ["Si", 0.9701, 0.0226, 0.8414], ["O", 0.6108, 0.9788, 0.6962], ["O", 0.6708, 0.3569, 0.9664], ["O", 0.0251, 0.2897, 0.9149], ["O", 0.1545, 0.1639, 0.6605], ["O", 0.6881, 0.5219, 0.8137], ["O", 0.7081, 0.1427, 0.7544], ["O", 0.5272, 0.031, 0.6141], ["O", 0.5373, 0.204, 0.9231], ["O", 0.0042, 0.3641, 0.7516], ["O", 0.0968, 0.8518, 0.7327], ["O", 0.6163, 0.3424, 0.8574], ["O", 0.1857, 0.2868, 0.7363], ["O", 0.1062, 0.0157, 0.855], ["Si", 0.6672, 0.5081, 0.8474], ["Si", 0.659, 0.651, 0.6297], ["O", 0.809, 0.1756, 0.6153], ["O", 0.8225, 0.6729, 0.7075], ["O", 0.281, 0.9776, 0.9218], ["O", 0.1963, 0.3831, 0.7903], ["O", 0.1082, 0.6298, 0.6493], ["Si", 0.8338, 0.3073, 0.7449], ["Si", 0.4245, 0.592, 0.9447], ["Si", 0.256, 0.7542, 0.6363], ["O", 0.7934, 0.414, 0.7615], ["O", 0.9825, 0.9676, 0.9643], ["O", 0.566, 0.1975, 0.8093], ["O", 0.8954, 0.4137, 0.8791], ["O", 0.343, 0.5955, 0.876], ["O", 0.2977, 0.251, 0.826], ["Si", 0.2103, 0.9637, 0.7081], ["O", 0.6645, 0.3158, 0.6137], ["O", 0.5382, 0.7265, 0.9255], ["O", 0.0222, 0.0217, 0.6141], ["O", 0.1428, 0.8089, 0.9665], ["Zr", 0.8275, 0.201, 0.8879], ["Zr", 0.6236, 0.3705, 0.7845], ["Zr", 0.4225, 0.33, 0.7173], ["O", 0.2873, 0.2475, 0.8825], ["O", 0.3224, 0.6773, 0.6153], ["O", 0.6445, 0.6205, 0.6629], ["O", 0.3862, 0.0913, 0.8537]]}, "definitions": "The barrier for holes is the channel's valence edge less the insulator's, and that for electrons is the insulator's conduction edge less the channel's. By our own rule, the glass's valence edge passes over one filled level for every 20 anions, which in oxides usually puts it 0.2 to 0.7 eV under the highest, and with nitrogen can put it further. Its conduction edge passes over up to as many empty levels that are spread over fewer than ten atoms.", "run_times": ["r²SCAN and HSE06 on the channel's crystal (8 atoms): 8 s on 16 vCPUs (Intel Xeon).", "melt, quench and vibrations of the glass with PET-MAD, 6 runs (105 atoms): 2,096 to 2,919 s each on 4 vCPUs (AMD EPYC).", "r²SCAN relaxation of the glass in the DFT code, 6 runs (105 atoms): 147 to 298 s each on 16 vCPUs (AMD EPYC, Intel Xeon).", "levels of the glass in the DFT code, once with HSE06 and twice with dielectric-dependent PBE0, 6 runs (105 atoms): 172 to 448 s each on 16 vCPUs (AMD EPYC, Intel Xeon).", "melt and quench of the insulator on the channel with PET-MAD, 10 runs (285 atoms): 717 to 1,153 s each on 16 vCPUs (AMD EPYC, Intel Xeon).", "r²SCAN relaxation of the stack in the DFT code, 10 runs (381 atoms): 196 to 439 s each on 16 vCPUs (Intel Xeon)."]}